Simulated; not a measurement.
{"formula": "C7H7ClCoN2O4", "space_group": "C2/c", "property": "electronic permittivity and Born charges", "method": {"name": "HSE06 perturbation theory, with the ions held, on the structure from r²SCAN+rVV10, in its magnetic order", "program": "dft", "known_error": "In our tests of HSE06 on 15 magnetic insulators, beside four in which it gave no value or didn't finish, the electronic permittivity was typically 6% from the measured one, and no crystal's mean error was much over 10%, except in two compounds of Eu, whose values were 20 and 51% too high, but no tested crystal was molecular or hydrogen-bonded or was made of layers or chains."}, "notes": ["The indices and the reflectance, at normal incidence, hold well below the gap and above the vibrations, and the polarisability is by Clausius and Mossotti's relation. A single permittivity is a mean over directions, and the single index and the reflectance follow from the mean electronic permittivity. The principal indices are listed lowest first, and the birefringence is their spread.", "Tensors have x along a and y in the plane of a and b, and a Born tensor is that of the atom at its site's listed position, with a row for each direction of the field. An element's sites are numbered in the structure's order.", "The structure's stability wasn't tested in HSE06.", "The remaining notes are on the crystal's structure and ground state.", "Without a U, the gap in r²SCAN+rVV10 of a compound with moments on an open d shell can be several times too narrow.", "r²SCAN+rVV10 can choose the wrong magnetic order, or give one to a crystal that really has none."], "caution": "The crystal's structure or ground state is in some doubt; see the notes after the results.", "structure": {"cell": {"a": 7.548, "b": 16.246, "c": 7.995, "beta": 115.07}, "sites": [["Co", "4a", 0, 0, 0], ["C", "4e", 0, 0.3761, 0.25], ["C", "8f", 0.0098, 0.2468, 0.3387], ["C", "8f", 0.0475, 0.3576, 0.5707], ["C", "8f", 0.2256, 0.4146, 0.6538], ["O", "8f", 0.1779, 0.0741, 0.4377], ["O", "8f", 0.2444, 0.057, 0.1901], ["N", "8f", 0.0156, 0.328, 0.39], ["H", "4e", 0, 0.4424, 0.25], ["H", "8f", 0.0212, 0.1972, 0.4324], ["H", "8f", 0.0827, 0.3897, 0.9353], ["H", "8f", 0.073, 0.304, 0.6599], ["Cl", "4e", 0, 0.8983, 0.25]], "relaxed_in": "r²SCAN+rVV10", "starting_structure": "a measured one from the Crystallography Open Database"}, "values": {"electronic_permittivity": 2.75, "refractive_index": 1.66, "principal_refractive_indices": [1.562, 1.637, 1.767], "birefringence": 0.205, "reflectance_below_the_gap": 0.061, "electronic_polarisability_Å3_per_formula_unit": 19.5, "electronic_permittivity_tensor": [[2.53, 0, -0.23], [0, 2.68, 0], [-0.23, 0, 3.03]], "born_charges_e": [{"site": "Co", "mean": 2.37, "tensor": [[2.17, -0.17, -0.35], [-0.04, 2.15, 0.08], [-0.08, 0.13, 2.78]]}, {"site": "C1", "mean": 0.45, "tensor": [[0.4, 0, -0.05], [0, -0.06, 0], [-0.03, 0, 1.0]]}, {"site": "C2", "mean": -0.01, "tensor": [[-0.11, -0.08, -0.04], [-0.06, 0.16, 0.12], [-0.06, 0.38, -0.06]]}, {"site": "C3", "mean": 0.16, "tensor": [[-0.21, -0.11, -0.11], [-0.23, 0.04, 0.14], [-0.21, -0.03, 0.64]]}, {"site": "C4", "mean": 1.8, "tensor": [[1.97, 0.34, -0.87], [0.33, 1.01, 0.75], [-0.75, 0.92, 2.43]]}, {"site": "O1", "mean": -1.45, "tensor": [[-2.01, -0.48, 0.64], [-0.35, -0.94, -0.1], [0.79, 0.04, -1.4]]}, {"site": "O2", "mean": -1.55, "tensor": [[-1.16, 0, 0.47], [-0.15, -1.1, -0.65], [0.09, -0.9, -2.39]]}, {"site": "N", "mean": -0.44, "tensor": [[-0.27, -0.03, 0.12], [-0.06, -0.26, -0.02], [0.15, -0.13, -0.78]]}, {"site": "H1", "mean": 0.25, "tensor": [[0.28, 0, 0.05], [0, 0.35, 0], [0, 0, 0.13]]}, {"site": "H2", "mean": 0.26, "tensor": [[0.26, 0, 0], [0.01, 0.31, -0.08], [0.02, -0.08, 0.21]]}, {"site": "H3", "mean": 0.19, "tensor": [[0.4, 0.12, -0.12], [0.08, 0.1, 0.02], [-0.08, 0, 0.08]]}, {"site": "H4", "mean": 0.07, "tensor": [[0.18, -0.05, -0.03], [-0.01, 0.05, -0.04], [-0.04, 0.05, 0]]}, {"site": "Cl", "mean": -1.16, "tensor": [[-0.93, 0, 0.25], [0, -1.18, 0], [0.27, 0, -1.37]]}]}, "ground_state": {"method": "r²SCAN+rVV10", "program": "dft", "energy_above_hull_meV_per_atom": 206, "magnetic_order": "ferromagnetic", "kind_of_order_is_decided_in_this_method": false}, "notes_on_the_results": {"notes": ["Light that passes straight through the layers has indices of 1.562 and 1.767, which differ by 0.205.", "The remaining notes are on the crystal's structure and ground state.", "The magnetic order is undecided, since the lowest states are too close to rank with confidence."]}, "run_times": {"this_property": ["HSE06 single point (44 atoms, 20 k-points, spin-polarised): 2.2 min on 16 vCPUs (Intel Xeon).", "HSE06 DFPT permittivity and Born charges with their ground state (44 atoms, 20 k-points, further k-points of its own for the field's response, spin-polarised): 10 min on 32 vCPUs (Intel Xeon).", "Together these used 6.1 vCPU-hours."]}}